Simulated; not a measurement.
{"formula": "BaPtSi3", "space_group": "I4mm", "property": "plasma frequency and Fermi velocity", "method": {"name": "r²SCAN", "program": "The DFT code and BoltzTraP2 26.3.1", "known_error": "In our tests on 28 metals, its plasma frequencies missed the measured ones by 13% in the median and were mostly too high, most of all in the magnets Fe and FeSn, at 1.7 and 2.6 times the measured."}, "notes": ["BoltzTraP2 interpolated the bands from 180 irreducible k-points. The sums over the Fermi surface are at 300 K, without spin–orbit coupling. The plasma frequency is Drude's, unscreened. All electrons are taken to have one mean free path λ, which isn't calculated. Correlations that make electrons heavier are left out."], "structure": {"cell": {"a": 4.424, "c": 10.08}, "sites": [["Ba", "2a", 0, 0, 0], ["Pt", "2a", 0, 0, 0.3513], ["Si", "2a", 0, 0, 0.6074], ["Si", "4b", 0, 0.5, 0.2444]], "relaxed_in": "r²SCAN", "starting_structure": "a calculated one from the Materials Project"}, "values": {"plasma_frequency_eV": 4.52, "rms_fermi_velocity_1e5_m_per_s": 6.82, "resistivity_times_mean_free_path_1e-16_ohm_m2": 17.3, "lowest_plasma_frequency_eV": 3.73, "highest_plasma_frequency_eV": 4.87, "resistivity_times_mean_free_path_along_best_axis_1e-16_ohm_m2": 15.4, "resistivity_times_mean_free_path_along_worst_axis_1e-16_ohm_m2": 22.8}, "ground_state": {"method": "r²SCAN", "program": "dft", "energy_above_hull_meV_per_atom": 14, "magnetic_order": "none"}, "notes_on_the_results": {"notes": ["The plasma frequency is 4.87 eV in the ab plane and 3.73 along c, with a root mean square of 4.52.", "The resistivity times λ is 15.4 × 10⁻¹⁶ Ω m² in the ab plane and 22.8 along c, with a harmonic mean of 17.3."]}, "run_times": {"this_property": ["r²SCAN single point with band energies, 3 runs (5 atoms, 512 k-points): from 7 s (bands at 89 k-points) to 18 s (bands at 320 k-points) on 4 vCPUs (AMD EPYC), summing to 35 s.", "BoltzTraP2, band interpolation and Boltzmann transport, 2 runs (5 atoms, 3 bands): 6 s (180 irreducible k-points) and 7 s (89 irreducible k-points) on 4 vCPUs (AMD EPYC).", "Together these used 3.2 vCPU-minutes."]}}